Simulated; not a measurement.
{"formula": "La2GaAl", "space_group": "P4/mmm", "property": "Bader charges", "method": {"name": "r²SCAN, with Bader's analysis of the density", "program": "our DFT code", "known_error": "In our tests on over 100 crystals, our DFT code's and VASP's mean charges of an element differed by 0.01 e in the median, and by about 0.3 e at most, in perchlorates, where our DFT code's match a calculation with all the electrons."}, "notes": ["A Bader charge is not an oxidation state: in a salt it's usually smaller, and in an alloy it also counts how the atoms share the space.", "Our own script averages the atoms' charges, and gives any maximum of the density on a bond between two like atoms of a non-metal or metalloid to those atoms.", "Electrons between the atoms, as in an electride, count as an atom's unless the density has a maximum there."], "structure": {"cell": {"a": 3.788, "c": 7.602}, "sites": [["La", "2g", 0, 0, 0.2461], ["Ga", "1c", 0.5, 0.5, 0], ["Al", "1d", 0.5, 0.5, 0.5]], "relaxed_in": "r²SCAN", "starting_structure": "a calculated one from the Alexandria database"}, "values": {"mean_charges_e": {"La": 1.15, "Ga": -1.2, "Al": -1.11}, "mean_basin_volumes_Å3": {"La": 25.1, "Ga": 28.9, "Al": 30.0}}, "ground_state": {"method": "r²SCAN", "program": "our DFT code", "energy_above_hull_meV_per_atom": 78, "magnetic_order": "none"}, "notes_on_the_results": {"notes": ["The remaining notes are on the crystal's structure and ground state.", "Another structure of this formula, one from Alexandria in space group Amm2, lies 56 meV per atom below the crystal."]}, "run_times": {"this_property": ["Our DFT code, r²SCAN single point with Bader charges (4 atoms, 1,960 k-points): 11 s on 4 vCPUs (AMD EPYC)."]}}